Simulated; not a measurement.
{"formula": "ScSe", "space_group": "Fm-3m", "property": "phonon spectrum", "method": {"name": "harmonic phonons by finite displacements in r²SCAN", "program": "The DFT code for the forces and phonopy 4.13 for the interpolation, with our own scripts for the force constants and sums", "known_error": "In our tests on crystals that r²SCAN makes metals without moments, the entropy at 298 K was typically 2% from the measured one and at worst 13% too low (13 crystals), the highest optical frequency at Γ, without any longitudinal shift, typically 4% and at worst 14% (14), and the zone's boundary wasn't tested."}, "notes": ["The force constants are from frozen waves at 6 distinct wavevectors, on a superlattice that is at least 10 Å across. The softest waves were calculated again with more k-points.", "The electrons are smeared by 0.15 eV, which weakens any anomaly that comes from the Fermi surface.", "The sums over the modes are given whether or not the crystal survives to each temperature, and leave out anharmonicity, thermal expansion and the electrons' part.", "The k-points can move a metal's low modes far: in our tests a denser mesh raised one by half in one metal, and made a large imaginary one real in another.", "An instability that the Fermi surface causes between the calculated wavevectors could be missed, as could a weak one to a uniform strain.", "The Debye temperature is that of a Debye spectrum with the same mean frequency, and can lie far from the usual one, which rests on the sound waves.", "The dispersion's lines are in the reciprocal axes of the conventional cell, and run from Γ up to the wave that doubles the primitive cell. A point with * is interpolated, which is least sure for the lowest branches, and can make a real mode imaginary.", "The remaining notes are on the crystal's structure and ground state.", "A real form can lie above another if it is made at high pressure or temperature. DFT can also misrank two forms, as r²SCAN puts rutile above anatase, and hcp Co above bcc."], "caution": "The crystal's structure or ground state is in some doubt; see the notes after the results.", "values": {"has_imaginary_modes": false, "highest_frequency_cm-1": 239, "optical_frequencies_at_gamma_cm-1": [237, 237, 237], "frequencies_at_zone_boundary_cm-1": {"L": [38, 164, 164, 164, 164, 190], "X": [69, 74, 74, 233, 233, 233]}, "dispersion_cm-1": {"(ζ, 0, 0)": {"ζ = 0": [0, 0, 0, 237, 237, 237], "ζ = 1/4*": [37, 37, 93, 215, 239, 239], "ζ = 1/2": [63, 63, 153, 174, 239, 239], "ζ = 3/4*": [73, 73, 99, 217, 236, 236], "ζ = 1": [69, 74, 74, 233, 233, 233]}, "(ζ, ζ, 0)": {"ζ = 0": [0, 0, 0, 237, 237, 237], "ζ = 1/4*": [52, 96, 97, 212, 217, 239], "ζ = 1/2": [81, 115, 153, 165, 181, 236], "ζ = 3/4*": [80, 88, 100, 209, 209, 233], "ζ = 1": [69, 74, 74, 233, 233, 233]}, "(ζ, ζ, ζ)": {"ζ = 0": [0, 0, 0, 237, 237, 237], "ζ = 1/8*": [54, 54, 55, 230, 233, 233], "ζ = 1/4*": [92, 100, 100, 208, 217, 217], "ζ = 3/8*": [80, 136, 136, 190, 192, 192], "ζ = 1/2": [38, 164, 164, 164, 164, 190]}}, "density_of_states": {"bin_width_cm-1": 20, "percent_of_modes": [0, 0, 2, 15, 11, 9, 8, 5, 7, 10, 12, 20]}, "mean_frequency_cm-1": 154, "mean_frequency_by_element_cm-1": {"Sc": 151, "Se": 156}, "debye_temperature_of_the_mean_frequency_K": 295, "widest_gap_cm-1": 0, "zero_point_energy_meV_per_atom": 28.6, "vibrational_free_energy_meV_per_atom": {"50 K": 28, "100 K": 24, "200 K": 3, "298 K": -28, "600 K": -168, "1000 K": -413}, "vibrational_entropy_J_per_K_mol_atoms": {"50 K": 3.8, "100 K": 12.4, "200 K": 26.1, "298 K": 35.3, "600 K": 52.3, "1000 K": 64.9}, "isochoric_heat_capacity_J_per_K_mol_atoms": {"50 K": 8.0, "100 K": 16.7, "200 K": 22.3, "298 K": 23.7, "600 K": 24.6, "1000 K": 24.8}, "isochoric_specific_heat_at_298_K_J_per_g_K": 0.382, "mean_on_site_force_constant_N_per_m": {"Sc": 71, "Se": 130}, "rms_displacement_along_one_axis_at_298_K_Å": {"Sc": 0.115, "Se": 0.085}, "rms_displacement_along_one_axis_at_0_K_Å": {"Sc": 0.055, "Se": 0.041}}, "structure": {"cell": {"a": 5.46}, "sites": [["Sc", "4a", 0, 0, 0], ["Se", "4b", 0.5, 0.5, 0.5]], "relaxed_in": "r²SCAN", "starting_structure": "a measured one from the Crystallography Open Database"}, "ground_state": {"method": "r²SCAN", "program": "dft", "energy_above_hull_meV_per_atom": 33, "magnetic_order": "none"}, "notes_on_the_results": {"notes": ["The zone's boundary is listed only where a wave doubles the cell. The softest mode there has 100% of its kinetic energy on Sc, and moves the atoms mostly along the wavevector. Sc moves furthest.", "The spectrum has no gap wider than 6 cm⁻¹.", "The remaining notes are on the crystal's structure and ground state.", "The crystal lies 33 meV per atom above another structure of this formula, one built by analogy with a form of ScTe, in space group P6_3/mmc."]}, "run_times": {"this_property": ["r²SCAN single point, 2 runs (2 atoms): 7 s (20×20×20 k-mesh) and 10 s (28×28×28 k-mesh) on 4 vCPUs (AMD EPYC).", "r²SCAN single point, 9 runs: from 24 s (2 atoms, 20×20×20 k-mesh) to 2.1 min (8 atoms, 2,000 k-points) on 16 vCPUs (AMD EPYC), summing to 8.3 min.", "phonopy, phonon spectrum and thermal properties from given force constants (2 atoms): 1 s on 4 vCPUs (Intel Xeon).", "phonopy, phonon density of states from given force constants (2 atoms): 2 s on 4 vCPUs (AMD EPYC).", "phonopy, phonon dispersion from given force constants (2 atoms): 1 s on 4 vCPUs (AMD EPYC).", "Together these used 2.2 vCPU-hours."]}}